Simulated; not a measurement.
{"formula": "BaCa2AgF8", "space_group": "P-1", "property": "lattice thermal conductivity", "of": {"temperature_K": 300}, "method": {"name": "the phonons' Boltzmann equation with three-phonon, four-phonon and isotope scattering but none by spins, and wave-like tunnelling between branches, on forces from r²SCAN", "program": "The DFT code, phono3py 4.13 and FourPhonon 1.3, with our own scripts for the force constants", "known_error": "In our tests near 300 K, some in PBEsol, crystals that were too anharmonic for this method or had imaginary modes came out at 0.3 to 4 times the measured value."}, "notes": ["Ba and Ca are ordered here on sites with like surroundings, over which a real sample may mix them at random. The conductivity is the ordered model's. Scattering by disorder is left out, so the disordered alloy's may be several times lower, above all where it mixes unlike masses.", "The forces are those of the ferromagnetic state that was calculated, at 0 K. Heat that the spins carry is left out, and so is their scattering of phonons. That scattering would lower the lattice's part, above all where the spins are disordered. In our test at 300 K, MnF₂, MnO and MnTe, and NiO and Fe₂O₃ with a U, came out at 0.7 to 1.4 times their measured conductivities, but Cr₂O₃ at 3.4 times.", "Wavevectors q are in the reciprocal axes of the conventional cell.", "The remaining notes are on the crystal's structure and ground state.", "r²SCAN can choose the wrong magnetic order, or give one to a crystal that really has none."], "caution": "Some of these results are doubtful; see the notes after them.", "values": {"conductivity_W_per_m_K": null}, "structure": {"cell": {"a": 4.028, "b": 5.762, "c": 7.907, "alpha": 86.18, "beta": 89.67, "gamma": 86.34}, "sites": [["Ag", "1a", 0, 0, 0], ["Ba", "1b", 0, 0, 0.5], ["Ca", "2i", 0.496, 0.4886, 0.7598], ["F", "2i", 0.0223, 0.3209, 0.2523], ["F", "2i", 0.0454, 0.2173, 0.7811], ["F", "2i", 0.4326, 0.7518, 0.9845], ["F", "2i", 0.5096, 0.7209, 0.4843]], "relaxed_in": "r²SCAN", "starting_structure": "a calculated one from the Alexandria database"}, "ground_state": {"method": "r²SCAN", "program": "dft", "energy_above_hull_meV_per_atom": 68, "magnetic_order": "ferromagnetic", "kind_of_order_is_decided_in_this_method": false}, "notes_on_the_results": {"notes": ["The conductivity isn't settled, since at 300 K the calculated widths of its phonons are on average 9.6% of their frequencies, and we trust this perturbation theory only up to 8%. The fitted force constants give no imaginary phonon.", "The solution itself came to 1.20 W/(m K), as a mean over directions. That and the figures below may be far off, and count as no values. In our tests, crystals that were too anharmonic mostly came out at 0.4 to 0.9 times their measured conductivities, but CuI at 4 times. The force constants were fitted to the forces in 142 randomly displaced supercells, with Born charges found by perturbation theory with PBEsol+U, on the crystal as relaxed in that, with a U of 5 eV on Ag.", "By direction, the solution came to 1.19 W/(m K) along a, 1.15 along b and 1.25 along c, and its principal values are 1.06, 1.21 and 1.34. The lowest lies 35° from b.", "The heat capacity is 2.44 MJ/(m³ K). In displacements as large as classical thermal motion's, the cubic forces are 21% of the harmonic ones. The strongest bonds set that figure, which says little of a loosely held atom. Over all the modes, most of which carry little heat, the phonons' widths are on average 9.6% of their frequencies. Four-phonon collisions make 19% of the scattering of those that carry the heat.", "Half of the heat is carried by phonons below 48 cm⁻¹, and nine tenths below 244, in a spectrum that reaches 471. Half is carried by free paths of over 5.3 nm, in modes that hold 0.92% of the heat capacity. Half is carried by phonons that are faster than 2.2 km/s, and half by those that live longer than 2.2 ps. These medians follow whichever modes still carry the heat, so more scattering can raise them.", "By frequency, in steps of 50 cm⁻¹ from zero, the shares of the heat are 53, 20, 7, 6, 4, 3 and 2%, with 4% above 350. By branch, counted from the lowest at each wavevector, the first 6 carry 17, 33, 14, 3, 3 and 2%, and the other 30 together 26%.", "These are the 8 modes with the largest shares of the heat on this mesh of 693 wavevectors, each with its number of equivalent wavevectors, its frequency, speed and lifetime, and their joint share: branch 2 at q = (0, 0, 1/7), ×2, 17 cm⁻¹, 2.8 km/s, 22 ps, 2.5%; branch 2 at q = (1/11, 0, 0), ×2, 21 cm⁻¹, 2.7 km/s, 17 ps, 2.5%; branch 3 at q = (0, 1/9, 0), ×2, 33 cm⁻¹, 5.0 km/s, 5.5 ps, 2.2%; branch 2 at q = (0, 1/9, 1/7), ×2, 22 cm⁻¹, 2.7 km/s, 20 ps, 2.1%; branch 1 at q = (0, 0, 1/7), ×2, 14 cm⁻¹, 2.8 km/s, 18 ps, 2.0%; branch 2 at q = (0, 1/9, 0), ×2, 15 cm⁻¹, 2.4 km/s, 19 ps, 1.9%; branch 2 at q = (1/11, −1/9, 0), ×2, 30 cm⁻¹, 2.9 km/s, 15 ps, 1.8%; branch 3 at q = (0, 0, 1/7), ×2, 26 cm⁻¹, 4.2 km/s, 6.1 ps, 1.6%. The modes nearest Γ also stand for the longer waves that the mesh misses, so their shares, and those of the lowest frequencies, depend on the mesh. The four-phonon rates are sampled at random, so the lifetime and share of a mode that is scattered mostly that way can be far off.", "It would be 15% higher without four-phonon scattering, the same with one isotope of each element, and the same by relaxation times. Tunnelling between modes gives 41% of it, or 0.50 W/(m K), which is left out of the shares of the heat above. Our own correction for the longest sound waves, which phono3py's mesh samples poorly, gives 8% of the conductivity. In grains of 100 nm, whose walls scatter every phonon, it is 1.12 W/(m K), or 93% as much. That includes 0.50 W/(m K) of tunnelling, which was calculated again with the walls' scattering added to the modes' widths. Of the heat in those grains, tunnelling aside, half is carried below 53 cm⁻¹ and nine tenths below 262, and the lowest three branches carry 60%. With tunnelling, the conductivity within such a grain is 1.12 W/(m K) along a, 1.06 along b and 1.15 along c. Tunnelling isn't calculated again for the mean values without four-phonon scattering and with one isotope of each element, but is held at 0.50 W/(m K).", "By the fitted force constants, the lowest optical mode at Γ is 71 cm⁻¹, with 56% of its kinetic energy on Ag, 26% on Ba and 15% on F; and the lowest mode of the waves that double the cell, at q = (0, 1/2, 0), is 43 cm⁻¹, with 41% of its kinetic energy on Ag, 38% on Ba and 16% on F. A mode can be low because its atoms are heavy, so these shares needn't show which atom is held most loosely.", "At 300 K its phonons are strongly damped. Heat then also shifts their frequencies, which is left out, and can change the value by a third or more.", "A separate calculation of its harmonic spectrum, by frozen waves, found no imaginary mode at its own wavevectors.", "The remaining notes are on the crystal's structure and ground state.", "The magnetic order is undecided, since the lowest states are too close to rank with confidence.", "The gap depends on the order: in r²SCAN and on the same k-points, another state, with opposed spins and no net moment, has a gap that is 0.08 eV wider.", "Without a U, the gap in r²SCAN of a compound with moments on an open d shell can be several times too narrow."]}, "run_times": {"this_property": ["Drawing of randomly displaced supercells: 2 s on 4 vCPUs (AMD EPYC).", "r²SCAN single point, 146 runs (spin-polarised): from 8 s (36 atoms, 12 k-points) to 51 s (60 atoms, 3×3×3 k-mesh) on 16 vCPUs, summing to 45 min.", "PBEsol+U single point, 4 runs (12 atoms, spin-polarised): from 7 s (32 k-points, light settings) to 11 s (48 k-points) on 4 vCPUs (AMD EPYC), summing to 36 s.", "PBEsol+U single point (12 atoms, 216 k-points, spin-polarised): 15 s on 16 vCPUs (AMD EPYC).", "PBEsol+U search for the lowest filling of the orbitals, 2 runs (12 atoms, 18 k-points, spin-polarised, light settings): 6 to 8 s each on 4 vCPUs (AMD EPYC).", "PBEsol+U relaxation (12 atoms, 48 k-points, spin-polarised, 6 steps): 15 s on 16 vCPUs (AMD EPYC).", "PBEsol+U single point with band energies, 2 runs (12 atoms, 216 k-points, spin-polarised): 15 s (bands at 29 k-points) and 23 s (bands at 174 k-points) on 16 vCPUs (AMD EPYC).", "PBEsol+U DFPT permittivity and Born charges with their ground state (12 atoms, 84 k-points, further k-points of its own for the field's response, spin-polarised): 41 s on 16 vCPUs (AMD EPYC).", "phono3py and FourPhonon, phonon Boltzmann transport with three-phonon scattering and randomly sampled four-phonon processes, after a fit of force constants to given forces (12 atoms, 693 three-phonon q-points): 7.6 min on 16 vCPUs (AMD EPYC).", "Together these used 14 vCPU-hours."]}}